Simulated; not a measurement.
{"formula": "C8H17N5O5Zn", "space_group": "C2", "property": "refractive index and optical absorption", "method": {"name": "r²SCAN+rVV10 by independent particles, moved to HSE06's gap, without excitons, local fields, phonons or spin–orbit coupling", "program": "dft", "known_error": "In our tests on three crystals of molecules or rare-gas atoms the refractive index was 6 to 9% too high, partly because their relaxed cells are denser than the measured ones."}, "notes": ["Local fields, which are strong in a molecule or a molecular ion, would lower the index most along its bonds, and can halve the birefringence, though they hardly changed a carbonate's.", "The onsets rest on HSE06's gap, which is too narrow in such crystals, and leave out excitons, which lower a real edge and so take back much of that error, or reverse it. In our two tests, that gap lay 0.3 and 0.4 eV above the measured edge of absorption.", "Coordinates of k are in the reciprocal axes of the conventional cell.", "The remaining notes are on the crystal's structure and ground state.", "In a crystal of molecules, the gap in r²SCAN+rVV10 was typically 35 to 45% narrower than by G₀W₀ in our tests."], "caution": "Some of these results are doubtful; see the notes after them.", "structure": {"cell": {"a": 22.652, "b": 7.621, "c": 6.969, "beta": 90.53}, "sites": [["Zn", "4c", 0.0715, 0.0053, 0.2348], ["C", "4c", 0.05, 0.3913, 0.2015], ["C", "4c", 0.1108, 0.4349, 0.1384], ["C", "4c", 0.1461, 0.2819, 0.0591], ["C", "4c", 0.1595, 0.8735, 0.9909], ["C", "4c", 0.1859, 0.2002, 0.3762], ["C", "4c", 0.1938, 0.0006, 0.1182], ["C", "4c", 0.2183, 0.9033, 0.2953], ["C", "4c", 0.218, 0.0399, 0.4582], ["O", "4c", 0.0075, 0.8536, 0.7739], ["O", "4c", 0.0877, 0.9093, 0.4926], ["O", "4c", 0.1033, 0.8655, 0.0154], ["O", "4c", 0.1347, 0.6113, 0.5858], ["O", "4c", 0.1876, 0.7785, 0.8801], ["N", "4c", 0.0086, 0.5084, 0.2436], ["N", "4c", 0.0282, 0.2298, 0.2267], ["N", "4c", 0.0278, 0.2483, 0.7143], ["N", "4c", 0.0389, 0.4148, 0.7049], ["N", "4c", 0.1556, 0.1385, 0.1986], ["H", "4c", 0.001, 0.7233, 0.2339], ["H", "4c", 0.0399, 0.8636, 0.8677], ["H", "4c", 0.0549, 0.914, 0.5838], ["H", "4c", 0.1055, 0.7897, 0.5144], ["H", "4c", 0.1076, 0.5362, 0.0277], ["H", "4c", 0.1025, 0.5337, 0.6286], ["H", "4c", 0.1239, 0.2272, 0.9325], ["H", "4c", 0.1344, 0.4958, 0.2592], ["H", "4c", 0.1533, 0.6589, 0.7036], ["H", "4c", 0.1535, 0.2556, 0.4744], ["H", "4c", 0.1894, 0.3323, 0.0154], ["H", "4c", 0.19, 0.7918, 0.3298], ["H", "4c", 0.1956, 0.988, 0.5835], ["H", "4c", 0.2174, 0.3028, 0.3376], ["H", "4c", 0.2299, 0.0591, 0.0359], ["H", "4c", 0.2371, 0.5744, 0.5003], ["H", "4c", 0.2378, 0.3517, 0.7327]], "relaxed_in": "r²SCAN+rVV10", "starting_structure": "a measured one from the Crystallography Open Database"}, "values": {"refractive_index_at_long_wavelengths": 1.61, "electronic_permittivity": 2.61, "refractive_index_at_589_nm": 1.63, "refractive_index_at_589_nm_by_polarisation": {"at 20° from c": 1.56, "along b": 1.65, "at 19° from a": 1.67}, "birefringence_at_long_wavelengths": 0.11, "birefringence_at_589_nm": 0.116, "abbe_number": 61, "onset_of_direct_absorption_at_1_per_μm_eV": 6.9, "onset_above_band_gap_eV": 0.84, "onset_of_direct_absorption_at_10_per_μm_eV": 7.24, "direct_absorption_at_589_nm_per_μm": 0, "efficiency_of_an_ideal_solar_cell_0.5_μm_thick_by_direct_absorption_percent": 0.0}, "ground_state": {"method": "r²SCAN+rVV10", "program": "dft", "energy_above_hull_meV_per_atom": 160, "magnetic_order": "none"}, "notes_on_the_results": {"notes": ["Every transition is moved up by 1.40 eV, which makes the least direct gap 6.09 eV, as in HSE06. The band gap in HSE06 is 6.06 eV, and without phonons nothing is absorbed between the two.", "The transition across r²SCAN+rVV10's least direct gap, at the zone-boundary point k = (1, 0, 0), is weak: its Kane energy 2|p|²/m is 0.05 eV, as a mean over polarisations. The first transition at that point whose mean Kane energy is 1 eV or more lies 1.32 eV higher.", "Direct absorption that is under 1 per μm, but can still matter in a thick piece, begins at the least direct gap of 6.09 eV.", "Some polarisation reaches 1 per μm at 6.10 eV, but from 6.60 to 6.76 eV none does, and only at 7.19 eV do they all. The first polarisation lies at 7° from a and the last at 35° from a, 41° apart. In between, the strongest absorption falls back to 0.38 per μm, at 6.63 eV.", "Up to 13 eV, the mean ε₂, smoothed by 0.1 eV, has peaks of 1.6 at 7.4 eV and 3.0 at 8.2 eV.", "A weaker band lies below the main absorption, and the onset at 1 per μm may be either's.", "The remaining notes are on the crystal's structure and ground state.", "Its volume ends 5% smaller than in the measured structure from which it began. The calculation leaves out thermal and zero-point expansion."]}, "run_times": {"this_property": ["HSE06 single point with band energies (72 atoms, 15 k-points, bands at 5 k-points): 86 s on 16 vCPUs (Intel Xeon).", "r²SCAN+rVV10 single point with independent-particle optics (72 atoms, 36 k-points, 273 bands, k·p interpolation between the k-points): 1.8 min on 16 vCPUs (Intel Xeon).", "r²SCAN+rVV10 single point with independent-particle optics (72 atoms, 36 k-points, 1 k-point for the optics, 110 empty bands): 26 s on 16 vCPUs (AMD EPYC).", "Together these used 59 vCPU-minutes."]}}